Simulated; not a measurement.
{"formula": "Li4SnVO6", "space_group": "C2", "property": "magnetic ground state among collinear orders", "method": {"name": "r²SCAN+U (U = 1 eV on V)", "program": "dft", "known_error": "On oxides and halides with a U in our tests, it told rightly whether a magnet has a net moment or is an antiferromagnet in 158 of 184, missed measured ordered moments by 0.3 μB on average, and gave an order to 10 of 11 that really have none. Its competing phases and elements may have used any of our builds. Put on one zero, their energies agreed within 0.13 meV per atom in nine of ten, but about one magnetic run in fifty ended in another state."}, "notes": ["The moments are spins alone, and a site's is that within a sphere whose radius is about 0.4 of its atom's shortest bond.", "A label such as O2 counts that element's sites, in the structure's order.", "The values with spin–orbit coupling rest on a further run, with no atom moved and the spins started along c. All the others leave it out.", "A U can give moments to a compound with one d electron that really has none, as it does the metal SrVO₃, and VO₂, whose ions really pair."], "caution": "Some of these results are doubtful; see the notes after them.", "structure": {"cell": {"a": 5.107, "b": 9.029, "c": 5.092, "beta": 108.53}, "sites": [["Li", "2a", 0, 0, 0], ["Li", "2a", 0, 0.3178, 0], ["Li", "2a", 0, 0.6686, 0], ["Li", "2b", 0, 0.1535, 0.5], ["Sn", "2b", 0, 0.4944, 0.5], ["V", "2b", 0, 0.8221, 0.5], ["O", "4c", 0.2246, 0.6654, 0.735], ["O", "4c", 0.2307, 0.8322, 0.2761], ["O", "4c", 0.2451, 0.9792, 0.7352]], "relaxed_in": "r²SCAN+U (U = 1 eV on V)", "starting_structure": "a calculated one from the Open Quantum Materials Database"}, "values": {"magnetic_order": "ferromagnetic", "kind_of_order_is_decided_in_this_method": false, "net_moment_μB_per_formula_unit": 1.0, "magnetisation_T": 0.1, "site_moments_μB": {"V": 0.8, "O2": -0.03}, "with_spin_orbit": {"sizes_of_spin_moments_μB": {"V": 0.8}, "net_spin_moment_μB_per_formula_unit": 1.0}, "without_it_on_the_same_k_points": {"sizes_of_spin_moments_μB": {"V": 0.8}, "net_spin_moment_μB_per_formula_unit": 1.0}, "list_of_orders": [{"order": "spins opposed in all of the V–V pairs at 5.09 Å, none at 5.11 Å and none at 5.19 Å", "energy_meV_per_magnetic_atom": -0.2}, {"order": "parallel spins", "energy_meV_per_magnetic_atom": 0}, {"order": "spins opposed in all of the V–V pairs at 5.09 Å, none at 5.11 Å and half at 5.19 Å", "energy_meV_per_magnetic_atom": 1.2}, {"order": "spins opposed in none of the V–V pairs at 5.09 Å, all at 5.11 Å and half at 5.19 Å", "energy_meV_per_magnetic_atom": 1.2}]}, "ground_state": {"method": "r²SCAN+U", "program": "dft", "energy_above_hull_meV_per_atom": 59}, "notes_on_the_results": {"notes": ["By their coarse meshes of k-points, the list's energies can be several meV off.", "The magnetic order is undecided, since the lowest states are too close to rank with confidence. One of them has opposed spins and no net moment, and the values are for another.", "No state is clearly lower than this one, of those found from eight collinear starts. The list's distances and energies, per V, are from rougher runs with fewer k-points, on the structure relaxed from parallel spins. With the full k-points, and relaxed only where that promised a gain, the best other state lies 0.2 meV per V lower. That is so slight that parallel spins are shown by convention. The gap depends on the order: in r²SCAN+U and on the same k-points, another state, with opposed spins and no net moment, has a gap that is 0.13 eV wider. The list leaves out further states, from +1.6 up.", "The electrons with a U may settle in several states, and this is the lowest that a search found in this cell."]}}